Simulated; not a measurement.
{"material": "amorphous Ba₀.₆Sc₀.₄O₁.₂ on GaN", "family": "amorphous insulators on GaN and silicon carbide", "design": {"channel": "GaN", "host": "Ba", "guest": "Sc", "share": 0.4, "nitrogen": 0}, "what": "one periodic stack of amorphous Ba₀.₆Sc₀.₄O₁.₂ and GaN(0001), with two interfaces", "formula": "Ba27Ga120Sc18H18N120O63", "method": "Quenched from the melt with the learned potential PET-MAD, and partly relaxed in r²SCAN with the channel's inner planes held. The barriers use this stack's line-up, HSE06 edges for the channel, and dielectric-dependent PBE0 edges for the vibrating glass. The channel is two mirrored halves, whose backs are capped with hydrogen and face each other across a gap.", "check_against_measurements": {"summary": "Barriers for holes were compared with 18 photoemission values from three groups, mostly of simple oxides on GaN. A change of insulator within one group's values was 0.63 eV off, against 1.03 eV for predicting no change, but among the metal oxides alone it was hardly better than predicting no change. Barriers for electrons failed the same check (1.6 eV off, no better than no change), and oxynitrides, the interface's own dipole and the other properties are unchecked.", "properties": {"barrier for holes": {"bar": "missed, with an error in a change of 0.63 eV, where 0.5 was allowed and predicting no change gives 1.03", "least_change_taken_as_resolved": "0.65 eV"}}, "failed": {"barrier for electrons": "an error in a change of 1.63 eV, against a bar of 0.50 and 1.60 for predicting no change"}}, "known_limit": "Against 12 measured cases on GaN and SiC, ten of this method's conduction edges were within about 0.8 eV, as often high as low. MgO's was about 3 eV too low, and that of an oxide of Al and Ti 1.5 eV too high. So a change in the barrier for electrons between insulators was no better than predicting none.", "caveats": ["By our own rule, a cell is partly crystallised if its cations' strongest Bragg peak is over half a perfect crystal's. Glassy ones have 0.15 to 0.4 of it, and some lie between.", "The hybrid's gaps of these glasses can miss those of real films by about 2 eV either way. Silica's is 9.9 eV against a measured 8.9 (Afanas'ev and Stesmans, 2000), and MgO's barriers on GaN are 2.3 eV for holes and 0.1 for electrons, against a measured 1.2 and 2.8 (Supardan and colleagues, 2019)."], "quench_ps": 13.8, "partly_crystallised": false, "strongest_bragg_peak_of_the_cations": 0.267, "barriers_ev": {"electrons": 1.584, "holes": 0.037}, "r2scan_gap_at_one_k_point_ev": 1.823, "largest_force_left_ev_angstrom": 0.06, "structure_from_learned_potential": {"lattice_angstrom": [[9.567, 5.524, 0.0], [-9.567, 5.524, 0.0], [0.0, 0.0, 50.908]], "sites_fractional": [["Ga", 0.0046, 0.5041, 0.5531], ["Ga", 0.182, 0.8375, 0.5536], ["Ga", 0.9911, 0.9886, 0.5526], ["Ga", 0.1668, 0.3375, 0.5508], ["Ga", 0.3535, 0.6712, 0.5466], ["Ga", 0.3254, 0.1675, 0.5527], ["Ga", 0.5032, 0.5222, 0.5503], ["Ga", 0.6528, 0.8203, 0.5483], ["Ga", 0.5066, 0.011, 0.5531], ["Ga", 0.6671, 0.3387, 0.5436], ["Ga", 0.8285, 0.6606, 0.5518], ["Ga", 0.8426, 0.1707, 0.5535], ["N", 0.1783, 0.6691, 0.5398], ["N", 0.34, 0.0095, 0.5393], ["N", 0.1581, 0.1627, 0.5393], ["N", 0.3312, 0.4958, 0.5359], ["N", 0.5041, 0.8492, 0.5369], ["N", 0.4974, 0.3417, 0.5415], ["N", 0.6731, 0.6692, 0.5358], ["N", 0.826, 0.9937, 0.5399], ["N", 0.6735, 0.173, 0.5392], ["N", 0.838, 0.5016, 0.5377], ["N", 0.0048, 0.8273, 0.5407], ["N", 0.0016, 0.3378, 0.5386], ["Ga", 0.1673, 0.6671, 0.5007], ["Ga", 0.334, 0.0006, 0.5009], ["Ga", 0.1649, 0.1658, 0.5007], ["Ga", 0.3321, 0.4984, 0.4985], ["Ga", 0.5009, 0.8363, 0.4989], ["Ga", 0.4969, 0.3338, 0.4999], ["Ga", 0.668, 0.6669, 0.4986], ["Ga", 0.8332, 0.9998, 0.5008], ["Ga", 0.6678, 0.1648, 0.5], ["Ga", 0.8366, 0.5025, 0.4993], ["Ga", 0.0012, 0.8328, 0.5013], ["Ga", 0.0001, 0.3342, 0.5006], ["N", 0.0, 0.5, 0.4876], ["N", 0.1667, 0.8333, 0.4876], ["N", 0.0, 0.0, 0.4876], ["N", 0.1667, 0.3333, 0.4876], ["N", 0.3333, 0.6667, 0.4876], ["N", 0.3333, 0.1667, 0.4876], ["N", 0.5, 0.5, 0.4876], ["N", 0.6667, 0.8333, 0.4876], ["N", 0.5, 0.0, 0.4876], ["N", 0.6667, 0.3333, 0.4876], ["N", 0.8333, 0.6667, 0.4876], ["N", 0.8333, 0.1667, 0.4876], ["Ga", 0.0, 0.5, 0.4491], ["Ga", 0.1667, 0.8333, 0.4491], ["Ga", 0.0, 0.0, 0.4491], ["Ga", 0.1667, 0.3333, 0.4491], ["Ga", 0.3333, 0.6667, 0.4491], ["Ga", 0.3333, 0.1667, 0.4491], ["Ga", 0.5, 0.5, 0.4491], ["Ga", 0.6667, 0.8333, 0.4491], ["Ga", 0.5, 0.0, 0.4491], ["Ga", 0.6667, 0.3333, 0.4491], ["Ga", 0.8333, 0.6667, 0.4491], ["Ga", 0.8333, 0.1667, 0.4491], ["N", 0.1667, 0.6667, 0.4365], ["N", 0.3333, 1.0, 0.4365], ["N", 0.1667, 0.1667, 0.4365], ["N", 0.3333, 0.5, 0.4365], ["N", 0.5, 0.8333, 0.4365], ["N", 0.5, 0.3333, 0.4365], ["N", 0.6667, 0.6667, 0.4365], ["N", 0.8333, 1.0, 0.4365], ["N", 0.6667, 0.1667, 0.4365], ["N", 0.8333, 0.5, 0.4365], ["N", 0.0, 0.8333, 0.4365], ["N", 1.0, 0.3333, 0.4365], ["Ga", 0.1667, 0.6667, 0.3981], ["Ga", 0.3333, 1.0, 0.3981], ["Ga", 0.1667, 0.1667, 0.3981], ["Ga", 0.3333, 0.5, 0.3981], ["Ga", 0.5, 0.8333, 0.3981], ["Ga", 0.5, 0.3333, 0.3981], ["Ga", 0.6667, 0.6667, 0.3981], ["Ga", 0.8333, 1.0, 0.3981], ["Ga", 0.6667, 0.1667, 0.3981], ["Ga", 0.8333, 0.5, 0.3981], ["Ga", 0.0, 0.8333, 0.3981], ["Ga", 1.0, 0.3333, 0.3981], ["N", 0.0, 0.5, 0.3855], ["N", 0.1667, 0.8333, 0.3855], ["N", 0.0, 0.0, 0.3855], ["N", 0.1667, 0.3333, 0.3855], ["N", 0.3333, 0.6667, 0.3855], ["N", 0.3333, 0.1667, 0.3855], ["N", 0.5, 0.5, 0.3855], ["N", 0.6667, 0.8333, 0.3855], ["N", 0.5, 0.0, 0.3855], ["N", 0.6667, 0.3333, 0.3855], ["N", 0.8333, 0.6667, 0.3855], ["N", 0.8333, 0.1667, 0.3855], ["Ga", 0.0, 0.5, 0.3471], ["Ga", 0.1667, 0.8333, 0.3471], ["Ga", 0.0, 0.0, 0.3471], ["Ga", 0.1667, 0.3333, 0.3471], ["Ga", 0.3333, 0.6667, 0.3471], ["Ga", 0.3333, 0.1667, 0.3471], ["Ga", 0.5, 0.5, 0.3471], ["Ga", 0.6667, 0.8333, 0.3471], ["Ga", 0.5, 0.0, 0.3471], ["Ga", 0.6667, 0.3333, 0.3471], ["Ga", 0.8333, 0.6667, 0.3471], ["Ga", 0.8333, 0.1667, 0.3471], ["N", 0.1667, 0.6667, 0.3345], ["N", 0.3333, 1.0, 0.3345], ["N", 0.1667, 0.1667, 0.3345], ["N", 0.3333, 0.5, 0.3345], ["N", 0.5, 0.8333, 0.3345], ["N", 0.5, 0.3333, 0.3345], ["N", 0.6667, 0.6667, 0.3345], ["N", 0.8333, 1.0, 0.3345], ["N", 0.6667, 0.1667, 0.3345], ["N", 0.8333, 0.5, 0.3345], ["N", 0.0, 0.8333, 0.3345], ["N", 1.0, 0.3333, 0.3345], ["H", 0.3333, 1.0, 0.3145], ["H", 0.1667, 0.1667, 0.3145], ["H", 0.3333, 0.5, 0.3145], ["H", 0.5, 0.8333, 0.3145], ["H", 0.6667, 0.6667, 0.3145], ["H", 0.6667, 0.1667, 0.3145], ["H", 0.8333, 0.5, 0.3145], ["H", 0.0, 0.8333, 0.3145], ["H", 1.0, 0.3333, 0.3145], ["Ga", 0.9934, 0.4915, 0.9968], ["Ga", 0.1637, 0.8321, 0.0077], ["Ga", 0.0012, 0.0008, 0.9973], ["Ga", 0.1729, 0.3367, 0.0003], ["Ga", 0.3399, 0.6707, 0.9989], ["Ga", 0.3316, 0.1691, 0.0108], ["Ga", 0.5046, 0.5072, 0.0016], ["Ga", 0.6712, 0.835, 0.9984], ["Ga", 0.4928, 0.9999, 0.9984], ["Ga", 0.6628, 0.3324, 0.9984], ["Ga", 0.8311, 0.6646, 0.9978], ["Ga", 0.8273, 0.1651, 0.9986], ["N", 0.1648, 0.6637, 0.0107], ["N", 0.3297, 0.9998, 0.015], ["N", 0.1622, 0.1651, 0.0134], ["N", 0.3353, 0.5041, 0.0134], ["N", 0.5034, 0.8379, 0.0116], ["N", 0.5005, 0.336, 0.0135], ["N", 0.6721, 0.6716, 0.0133], ["N", 0.8372, 0.0035, 0.0116], ["N", 0.66, 0.1658, 0.012], ["N", 0.8319, 0.4983, 0.0114], ["N", 0.9971, 0.8331, 0.0122], ["N", 0.0008, 0.3317, 0.0114], ["Ga", 0.1662, 0.6628, 0.051], ["Ga", 0.3351, 0.9989, 0.0535], ["Ga", 0.162, 0.1661, 0.0522], ["Ga", 0.3337, 0.5006, 0.0512], ["Ga", 0.5014, 0.8339, 0.0502], ["Ga", 0.5043, 0.3373, 0.0523], ["Ga", 0.6683, 0.6687, 0.051], ["Ga", 0.8332, 0.0006, 0.0501], ["Ga", 0.6662, 0.1668, 0.0503], ["Ga", 0.8337, 0.5002, 0.05], ["Ga", 0.9965, 0.8333, 0.0513], ["Ga", 0.9992, 0.3328, 0.0501], ["N", 0.0, 0.5, 0.0636], ["N", 0.1667, 0.8333, 0.0636], ["N", 0.0, 0.0, 0.0636], ["N", 0.1667, 0.3333, 0.0636], ["N", 0.3333, 0.6667, 0.0636], ["N", 0.3333, 0.1667, 0.0636], ["N", 0.5, 0.5, 0.0636], ["N", 0.6667, 0.8333, 0.0636], ["N", 0.5, 0.0, 0.0636], ["N", 0.6667, 0.3333, 0.0636], ["N", 0.8333, 0.6667, 0.0636], ["N", 0.8333, 0.1667, 0.0636], ["Ga", 0.0, 0.5, 0.102], ["Ga", 0.1667, 0.8333, 0.102], ["Ga", 0.0, 0.0, 0.102], ["Ga", 0.1667, 0.3333, 0.102], ["Ga", 0.3333, 0.6667, 0.102], ["Ga", 0.3333, 0.1667, 0.102], ["Ga", 0.5, 0.5, 0.102], ["Ga", 0.6667, 0.8333, 0.102], ["Ga", 0.5, 0.0, 0.102], ["Ga", 0.6667, 0.3333, 0.102], ["Ga", 0.8333, 0.6667, 0.102], ["Ga", 0.8333, 0.1667, 0.102], ["N", 0.1667, 0.6667, 0.1146], ["N", 0.3333, 1.0, 0.1146], ["N", 0.1667, 0.1667, 0.1146], ["N", 0.3333, 0.5, 0.1146], ["N", 0.5, 0.8333, 0.1146], ["N", 0.5, 0.3333, 0.1146], ["N", 0.6667, 0.6667, 0.1146], ["N", 0.8333, 1.0, 0.1146], ["N", 0.6667, 0.1667, 0.1146], ["N", 0.8333, 0.5, 0.1146], ["N", 0.0, 0.8333, 0.1146], ["N", 1.0, 0.3333, 0.1146], ["Ga", 0.1667, 0.6667, 0.1531], ["Ga", 0.3333, 1.0, 0.1531], ["Ga", 0.1667, 0.1667, 0.1531], ["Ga", 0.3333, 0.5, 0.1531], ["Ga", 0.5, 0.8333, 0.1531], ["Ga", 0.5, 0.3333, 0.1531], ["Ga", 0.6667, 0.6667, 0.1531], ["Ga", 0.8333, 1.0, 0.1531], ["Ga", 0.6667, 0.1667, 0.1531], ["Ga", 0.8333, 0.5, 0.1531], ["Ga", 0.0, 0.8333, 0.1531], ["Ga", 1.0, 0.3333, 0.1531], ["N", 0.0, 0.5, 0.1656], ["N", 0.1667, 0.8333, 0.1656], ["N", 0.0, 0.0, 0.1656], ["N", 0.1667, 0.3333, 0.1656], ["N", 0.3333, 0.6667, 0.1656], ["N", 0.3333, 0.1667, 0.1656], ["N", 0.5, 0.5, 0.1656], ["N", 0.6667, 0.8333, 0.1656], ["N", 0.5, 0.0, 0.1656], ["N", 0.6667, 0.3333, 0.1656], ["N", 0.8333, 0.6667, 0.1656], ["N", 0.8333, 0.1667, 0.1656], ["Ga", 0.0, 0.5, 0.2041], ["Ga", 0.1667, 0.8333, 0.2041], ["Ga", 0.0, 0.0, 0.2041], ["Ga", 0.1667, 0.3333, 0.2041], ["Ga", 0.3333, 0.6667, 0.2041], ["Ga", 0.3333, 0.1667, 0.2041], ["Ga", 0.5, 0.5, 0.2041], ["Ga", 0.6667, 0.8333, 0.2041], ["Ga", 0.5, 0.0, 0.2041], ["Ga", 0.6667, 0.3333, 0.2041], ["Ga", 0.8333, 0.6667, 0.2041], ["Ga", 0.8333, 0.1667, 0.2041], ["N", 0.1667, 0.6667, 0.2166], ["N", 0.3333, 1.0, 0.2166], ["N", 0.1667, 0.1667, 0.2166], ["N", 0.3333, 0.5, 0.2166], ["N", 0.5, 0.8333, 0.2166], ["N", 0.5, 0.3333, 0.2166], ["N", 0.6667, 0.6667, 0.2166], ["N", 0.8333, 1.0, 0.2166], ["N", 0.6667, 0.1667, 0.2166], ["N", 0.8333, 0.5, 0.2166], ["N", 0.0, 0.8333, 0.2166], ["N", 1.0, 0.3333, 0.2166], ["H", 0.3333, 1.0, 0.2367], ["H", 0.1667, 0.1667, 0.2367], ["H", 0.3333, 0.5, 0.2367], ["H", 0.5, 0.8333, 0.2367], ["H", 0.6667, 0.6667, 0.2367], ["H", 0.6667, 0.1667, 0.2367], ["H", 0.8333, 0.5, 0.2367], ["H", 0.0, 0.8333, 0.2367], ["H", 1.0, 0.3333, 0.2367], ["O", 0.4213, 0.2287, 0.8375], ["Ba", 0.1554, 0.5716, 0.8615], ["Ba", 0.2902, 0.3654, 0.8259], ["O", 0.6418, 0.3382, 0.9622], ["O", 0.2459, 0.5049, 0.914], ["O", 0.2925, 0.9868, 0.6446], ["O", 0.8378, 0.5421, 0.6457], ["O", 0.0072, 0.1472, 0.7858], ["Ba", 0.6478, 0.9368, 0.6927], ["Sc", 0.8387, 0.1276, 0.8086], ["O", 0.2413, 0.3219, 0.7213], ["Sc", 0.3575, 0.5068, 0.9471], ["O", 0.1978, 0.3593, 0.5863], ["Sc", 0.3956, 0.6294, 0.6664], ["Sc", 0.8365, 0.4087, 0.8198], ["Ba", 0.0133, 0.2103, 0.935], ["O", 0.8737, 0.0583, 0.7237], ["Ba", 0.0275, 0.2893, 0.6691], ["O", 0.7869, 0.0024, 0.8388], ["O", 0.3418, 0.0889, 0.9038], ["O", 0.9764, 0.9768, 0.5888], ["Ba", 0.087, 0.0473, 0.7016], ["O", 0.7487, 0.2001, 0.9108], ["O", 0.1822, 0.8789, 0.7075], ["Ba", 0.6157, 0.5447, 0.7578], ["O", 0.6898, 0.2019, 0.8132], ["O", 0.7675, 0.4586, 0.9148], ["O", 0.2642, 0.7179, 0.7668], ["Sc", 0.4167, 0.4015, 0.6997], ["O", 0.0243, 0.002, 0.9614], ["Ba", 0.4099, 0.1487, 0.7387], ["O", 0.8643, 0.9799, 0.911], ["Sc", 0.121, 0.1669, 0.6015], ["O", 0.4296, 0.5446, 0.8633], ["O", 0.1282, 0.4142, 0.7646], ["O", 0.9597, 0.4236, 0.7048], ["Sc", 0.1875, 0.2613, 0.7612], ["Ba", 0.5997, 0.9678, 0.9354], ["O", 0.2921, 0.1475, 0.5889], ["O", 0.7316, 0.0004, 0.7773], ["O", 0.219, 0.3342, 0.9656], ["O", 0.0721, 0.7046, 0.8923], ["Ba", 0.7072, 0.9669, 0.6159], ["Ba", 0.3549, 0.1662, 0.9472], ["O", 0.344, 0.6648, 0.963], ["Ba", 0.6002, 0.537, 0.6246], ["O", 0.7749, 0.1439, 0.6536], ["Ba", 0.6782, 0.7901, 0.8748], ["Ba", 0.4807, 0.886, 0.797], ["Sc", 0.3358, 0.212, 0.6496], ["O", 0.9801, 0.4714, 0.9606], ["O", 0.7508, 0.6883, 0.9132], ["Sc", 0.5151, 0.2353, 0.8049], ["Sc", 0.151, 0.5616, 0.7916], ["O", 0.7669, 0.6161, 0.5854], ["Ba", 0.2455, 0.5976, 0.6064], ["Ba", 0.78, 0.3322, 0.6117], ["O", 0.9764, 0.3391, 0.8246], ["Ba", 0.1176, 0.8355, 0.7617], ["O", 0.1348, 0.1609, 0.6394], ["Ba", 0.8735, 0.2737, 0.7454], ["Ba", 0.9896, 0.7555, 0.6116], ["O", 0.431, 0.9897, 0.965], ["Ba", 0.2452, 0.5824, 0.7259], ["Sc", 0.7947, 0.3344, 0.941], ["O", 0.3527, 0.1808, 0.6868], ["O", 0.4637, 0.6048, 0.7026], ["Sc", 0.892, 0.9856, 0.7603], ["O", 0.5464, 0.7302, 0.6414], ["O", 0.3973, 0.4194, 0.6599], ["O", 0.0032, 0.5305, 0.5883], ["O", 0.3701, 0.7907, 0.6805], ["O", 0.5075, 0.2503, 0.6286], ["O", 0.1573, 0.2559, 0.8752], ["Ba", 0.048, 0.6377, 0.6769], ["O", 0.1205, 0.0592, 0.749], ["O", 0.4984, 0.6703, 0.5732], ["Sc", 0.3295, 0.4175, 0.8911], ["O", 0.2862, 0.6272, 0.8199], ["O", 0.8376, 0.6741, 0.962], ["O", 0.5783, 0.4018, 0.7183], ["O", 0.8538, 0.7909, 0.7665], ["Sc", 0.8468, 0.8485, 0.9408], ["Ba", 0.5679, 0.266, 0.8804], ["O", 0.2275, 0.8512, 0.589], ["O", 0.8778, 0.7649, 0.8616], ["Sc", 0.8713, 0.6189, 0.8862], ["O", 0.5244, 0.5238, 0.9664], ["O", 0.1903, 0.5358, 0.6534], ["O", 0.4135, 0.06, 0.7834], ["O", 0.9886, 0.5917, 0.8001], ["O", 0.8678, 0.1811, 0.5886], ["O", 0.5319, 0.0336, 0.5892], ["O", 0.8348, 0.4746, 0.8561], ["Ba", 0.1319, 0.9988, 0.8765], ["O", 0.6982, 0.848, 0.9627], ["Sc", 0.3747, 0.042, 0.6083], ["Ba", 0.1549, 0.6925, 0.9378], ["Ba", 0.6764, 0.3121, 0.6796], ["O", 0.8016, 0.1708, 0.9632], ["O", 0.5315, 0.0718, 0.7024], ["Sc", 0.6629, 0.5256, 0.9384], ["Sc", 0.3481, 0.9591, 0.6831], ["Ba", 0.8345, 0.6981, 0.8149], ["Ba", 0.8957, 0.1924, 0.8718], ["O", 0.3737, 0.325, 0.7779], ["O", 0.4561, 0.4163, 0.9196], ["O", 0.6795, 0.4392, 0.7982]]}, "structure_after_r2scan": {"lattice_angstrom": [[9.567, 5.524, 0.0], [-9.567, 5.524, 0.0], [0.0, 0.0, 50.908]], "sites_fractional": [["Ga", 0.9993, 0.4986, 0.5532], ["Ga", 0.177, 0.8318, 0.5535], ["Ga", 0.9872, 0.981, 0.5521], ["Ga", 0.1667, 0.3344, 0.5511], ["Ga", 0.3513, 0.6686, 0.5478], ["Ga", 0.3182, 0.1614, 0.554], ["Ga", 0.5047, 0.5206, 0.5517], ["Ga", 0.6508, 0.8187, 0.5486], ["Ga", 0.5023, 0.0076, 0.5534], ["Ga", 0.6649, 0.3369, 0.5452], ["Ga", 0.8213, 0.6544, 0.5516], ["Ga", 0.8437, 0.1651, 0.5543], ["N", 0.1746, 0.6636, 0.5399], ["N", 0.3359, 0.0056, 0.5395], ["N", 0.1542, 0.1583, 0.5392], ["N", 0.3319, 0.4944, 0.5366], ["N", 0.5011, 0.8461, 0.537], ["N", 0.4935, 0.337, 0.542], ["N", 0.6692, 0.6676, 0.5357], ["N", 0.824, 0.9904, 0.5395], ["N", 0.673, 0.1708, 0.5403], ["N", 0.835, 0.4981, 0.5374], ["N", 0.0001, 0.8203, 0.5402], ["N", 0.9995, 0.3334, 0.539], ["Ga", 0.1671, 0.6663, 0.5011], ["Ga", 0.3336, 0.0005, 0.5012], ["Ga", 0.1646, 0.1654, 0.501], ["Ga", 0.3324, 0.4984, 0.4992], ["Ga", 0.5003, 0.8359, 0.4992], ["Ga", 0.4963, 0.3335, 0.5007], ["Ga", 0.6675, 0.6667, 0.4987], ["Ga", 0.8327, 0.9993, 0.5008], ["Ga", 0.6681, 0.1651, 0.5007], ["Ga", 0.8357, 0.5017, 0.4995], ["Ga", 0.0005, 0.8315, 0.5013], ["Ga", 0.9998, 0.3336, 0.501], ["N", 0.0, 0.5, 0.4876], ["N", 0.1667, 0.8333, 0.4876], ["N", 0.0, 0.0, 0.4876], ["N", 0.1667, 0.3333, 0.4876], ["N", 0.3333, 0.6667, 0.4876], ["N", 0.3333, 0.1667, 0.4876], ["N", 0.5, 0.5, 0.4876], ["N", 0.6667, 0.8333, 0.4876], ["N", 0.5, 0.0, 0.4876], ["N", 0.6667, 0.3333, 0.4876], ["N", 0.8333, 0.6667, 0.4876], ["N", 0.8333, 0.1667, 0.4876], ["Ga", 0.0, 0.5, 0.4491], ["Ga", 0.1667, 0.8333, 0.4491], ["Ga", 0.0, 0.0, 0.4491], ["Ga", 0.1667, 0.3333, 0.4491], ["Ga", 0.3333, 0.6667, 0.4491], ["Ga", 0.3333, 0.1667, 0.4491], ["Ga", 0.5, 0.5, 0.4491], ["Ga", 0.6667, 0.8333, 0.4491], ["Ga", 0.5, 0.0, 0.4491], ["Ga", 0.6667, 0.3333, 0.4491], ["Ga", 0.8333, 0.6667, 0.4491], ["Ga", 0.8333, 0.1667, 0.4491], ["N", 0.1667, 0.6667, 0.4365], ["N", 0.3333, 1.0, 0.4365], ["N", 0.1667, 0.1667, 0.4365], ["N", 0.3333, 0.5, 0.4365], ["N", 0.5, 0.8333, 0.4365], ["N", 0.5, 0.3333, 0.4365], ["N", 0.6667, 0.6667, 0.4365], ["N", 0.8333, 1.0, 0.4365], ["N", 0.6667, 0.1667, 0.4365], ["N", 0.8333, 0.5, 0.4365], ["N", 0.0, 0.8333, 0.4365], ["N", 1.0, 0.3333, 0.4365], ["Ga", 0.1667, 0.6667, 0.3981], ["Ga", 0.3333, 1.0, 0.3981], ["Ga", 0.1667, 0.1667, 0.3981], ["Ga", 0.3333, 0.5, 0.3981], ["Ga", 0.5, 0.8333, 0.3981], ["Ga", 0.5, 0.3333, 0.3981], ["Ga", 0.6667, 0.6667, 0.3981], ["Ga", 0.8333, 1.0, 0.3981], ["Ga", 0.6667, 0.1667, 0.3981], ["Ga", 0.8333, 0.5, 0.3981], ["Ga", 0.0, 0.8333, 0.3981], ["Ga", 1.0, 0.3333, 0.3981], ["N", 0.0, 0.5, 0.3855], ["N", 0.1667, 0.8333, 0.3855], ["N", 0.0, 0.0, 0.3855], ["N", 0.1667, 0.3333, 0.3855], ["N", 0.3333, 0.6667, 0.3855], ["N", 0.3333, 0.1667, 0.3855], ["N", 0.5, 0.5, 0.3855], ["N", 0.6667, 0.8333, 0.3855], ["N", 0.5, 0.0, 0.3855], ["N", 0.6667, 0.3333, 0.3855], ["N", 0.8333, 0.6667, 0.3855], ["N", 0.8333, 0.1667, 0.3855], ["Ga", 0.0, 0.5, 0.3471], ["Ga", 0.1667, 0.8333, 0.3471], ["Ga", 0.0, 0.0, 0.3471], ["Ga", 0.1667, 0.3333, 0.3471], ["Ga", 0.3333, 0.6667, 0.3471], ["Ga", 0.3333, 0.1667, 0.3471], ["Ga", 0.5, 0.5, 0.3471], ["Ga", 0.6667, 0.8333, 0.3471], ["Ga", 0.5, 0.0, 0.3471], ["Ga", 0.6667, 0.3333, 0.3471], ["Ga", 0.8333, 0.6667, 0.3471], ["Ga", 0.8333, 0.1667, 0.3471], ["N", 0.1667, 0.6667, 0.3345], ["N", 0.3333, 1.0, 0.3345], ["N", 0.1667, 0.1667, 0.3345], ["N", 0.3333, 0.5, 0.3345], ["N", 0.5, 0.8333, 0.3345], ["N", 0.5, 0.3333, 0.3345], ["N", 0.6667, 0.6667, 0.3345], ["N", 0.8333, 1.0, 0.3345], ["N", 0.6667, 0.1667, 0.3345], ["N", 0.8333, 0.5, 0.3345], ["N", 0.0, 0.8333, 0.3345], ["N", 1.0, 0.3333, 0.3345], ["H", 0.3333, 1.0, 0.3145], ["H", 0.1667, 0.1667, 0.3145], ["H", 0.3333, 0.5, 0.3145], ["H", 0.5, 0.8333, 0.3145], ["H", 0.6667, 0.6667, 0.3145], ["H", 0.6667, 0.1667, 0.3145], ["H", 0.8333, 0.5, 0.3145], ["H", 0.0, 0.8333, 0.3145], ["H", 1.0, 0.3333, 0.3145], ["Ga", 0.9977, 0.4956, 0.9964], ["Ga", 0.1661, 0.8337, 0.0068], ["Ga", 0.0003, 0.9998, 0.9971], ["Ga", 0.1731, 0.3373, 0.9994], ["Ga", 0.3405, 0.6692, 0.9989], ["Ga", 0.3323, 0.1701, 0.0094], ["Ga", 0.5053, 0.5068, 0.0011], ["Ga", 0.6699, 0.8348, 0.9983], ["Ga", 0.4932, 0.9974, 0.9984], ["Ga", 0.6655, 0.3319, 0.9979], ["Ga", 0.8308, 0.6642, 0.998], ["Ga", 0.8306, 0.167, 0.9982], ["N", 0.1672, 0.6655, 0.0111], ["N", 0.3313, 0.0014, 0.0148], ["N", 0.1626, 0.1653, 0.013], ["N", 0.3361, 0.5026, 0.0134], ["N", 0.503, 0.8365, 0.012], ["N", 0.5025, 0.3358, 0.0131], ["N", 0.6716, 0.6715, 0.0133], ["N", 0.8373, 0.0034, 0.0116], ["N", 0.6615, 0.1647, 0.0118], ["N", 0.8335, 0.4983, 0.0113], ["N", 0.9984, 0.8331, 0.0121], ["N", 0.0029, 0.3341, 0.0113], ["Ga", 0.1664, 0.6632, 0.0507], ["Ga", 0.335, 0.9994, 0.0531], ["Ga", 0.1623, 0.1663, 0.0516], ["Ga", 0.3336, 0.5003, 0.051], ["Ga", 0.5013, 0.8337, 0.0502], ["Ga", 0.5042, 0.337, 0.0518], ["Ga", 0.6681, 0.6686, 0.0508], ["Ga", 0.8332, 0.0006, 0.0498], ["Ga", 0.6664, 0.1666, 0.05], ["Ga", 0.8338, 0.5, 0.0497], ["Ga", 0.9969, 0.8332, 0.051], ["Ga", 0.9997, 0.3332, 0.0498], ["N", 0.0, 0.5, 0.0636], ["N", 0.1667, 0.8333, 0.0636], ["N", 0.0, 0.0, 0.0636], ["N", 0.1667, 0.3333, 0.0636], ["N", 0.3333, 0.6667, 0.0636], ["N", 0.3333, 0.1667, 0.0636], ["N", 0.5, 0.5, 0.0636], ["N", 0.6667, 0.8333, 0.0636], ["N", 0.5, 0.0, 0.0636], ["N", 0.6667, 0.3333, 0.0636], ["N", 0.8333, 0.6667, 0.0636], ["N", 0.8333, 0.1667, 0.0636], ["Ga", 0.0, 0.5, 0.102], ["Ga", 0.1667, 0.8333, 0.102], ["Ga", 0.0, 0.0, 0.102], ["Ga", 0.1667, 0.3333, 0.102], ["Ga", 0.3333, 0.6667, 0.102], ["Ga", 0.3333, 0.1667, 0.102], ["Ga", 0.5, 0.5, 0.102], ["Ga", 0.6667, 0.8333, 0.102], ["Ga", 0.5, 0.0, 0.102], ["Ga", 0.6667, 0.3333, 0.102], ["Ga", 0.8333, 0.6667, 0.102], ["Ga", 0.8333, 0.1667, 0.102], ["N", 0.1667, 0.6667, 0.1146], ["N", 0.3333, 1.0, 0.1146], ["N", 0.1667, 0.1667, 0.1146], ["N", 0.3333, 0.5, 0.1146], ["N", 0.5, 0.8333, 0.1146], ["N", 0.5, 0.3333, 0.1146], ["N", 0.6667, 0.6667, 0.1146], ["N", 0.8333, 1.0, 0.1146], ["N", 0.6667, 0.1667, 0.1146], ["N", 0.8333, 0.5, 0.1146], ["N", 0.0, 0.8333, 0.1146], ["N", 1.0, 0.3333, 0.1146], ["Ga", 0.1667, 0.6667, 0.1531], ["Ga", 0.3333, 1.0, 0.1531], ["Ga", 0.1667, 0.1667, 0.1531], ["Ga", 0.3333, 0.5, 0.1531], ["Ga", 0.5, 0.8333, 0.1531], ["Ga", 0.5, 0.3333, 0.1531], ["Ga", 0.6667, 0.6667, 0.1531], ["Ga", 0.8333, 1.0, 0.1531], ["Ga", 0.6667, 0.1667, 0.1531], ["Ga", 0.8333, 0.5, 0.1531], ["Ga", 0.0, 0.8333, 0.1531], ["Ga", 1.0, 0.3333, 0.1531], ["N", 0.0, 0.5, 0.1656], ["N", 0.1667, 0.8333, 0.1656], ["N", 0.0, 0.0, 0.1656], ["N", 0.1667, 0.3333, 0.1656], ["N", 0.3333, 0.6667, 0.1656], ["N", 0.3333, 0.1667, 0.1656], ["N", 0.5, 0.5, 0.1656], ["N", 0.6667, 0.8333, 0.1656], ["N", 0.5, 0.0, 0.1656], ["N", 0.6667, 0.3333, 0.1656], ["N", 0.8333, 0.6667, 0.1656], ["N", 0.8333, 0.1667, 0.1656], ["Ga", 0.0, 0.5, 0.2041], ["Ga", 0.1667, 0.8333, 0.2041], ["Ga", 0.0, 0.0, 0.2041], ["Ga", 0.1667, 0.3333, 0.2041], ["Ga", 0.3333, 0.6667, 0.2041], ["Ga", 0.3333, 0.1667, 0.2041], ["Ga", 0.5, 0.5, 0.2041], ["Ga", 0.6667, 0.8333, 0.2041], ["Ga", 0.5, 0.0, 0.2041], ["Ga", 0.6667, 0.3333, 0.2041], ["Ga", 0.8333, 0.6667, 0.2041], ["Ga", 0.8333, 0.1667, 0.2041], ["N", 0.1667, 0.6667, 0.2166], ["N", 0.3333, 1.0, 0.2166], ["N", 0.1667, 0.1667, 0.2166], ["N", 0.3333, 0.5, 0.2166], ["N", 0.5, 0.8333, 0.2166], ["N", 0.5, 0.3333, 0.2166], ["N", 0.6667, 0.6667, 0.2166], ["N", 0.8333, 1.0, 0.2166], ["N", 0.6667, 0.1667, 0.2166], ["N", 0.8333, 0.5, 0.2166], ["N", 0.0, 0.8333, 0.2166], ["N", 1.0, 0.3333, 0.2166], ["H", 0.3333, 1.0, 0.2367], ["H", 0.1667, 0.1667, 0.2367], ["H", 0.3333, 0.5, 0.2367], ["H", 0.5, 0.8333, 0.2367], ["H", 0.6667, 0.6667, 0.2367], ["H", 0.6667, 0.1667, 0.2367], ["H", 0.8333, 0.5, 0.2367], ["H", 0.0, 0.8333, 0.2367], ["H", 1.0, 0.3333, 0.2367], ["O", 0.3821, 0.1648, 0.842], ["Ba", 0.1201, 0.532, 0.8615], ["Ba", 0.2884, 0.3411, 0.8247], ["O", 0.6501, 0.3351, 0.9617], ["O", 0.2771, 0.5245, 0.911], ["O", 0.2545, 0.954, 0.6435], ["O", 0.8025, 0.5149, 0.6436], ["O", 0.9628, 0.103, 0.7861], ["Ba", 0.6, 0.8924, 0.6916], ["Sc", 0.804, 0.0925, 0.8088], ["O", 0.1704, 0.2693, 0.7182], ["Sc", 0.3608, 0.5041, 0.946], ["O", 0.1906, 0.3496, 0.5867], ["Sc", 0.356, 0.5858, 0.6672], ["Sc", 0.8096, 0.3838, 0.8212], ["Ba", 0.0183, 0.2035, 0.9325], ["O", 0.82, 0.0065, 0.7245], ["Ba", 0.9895, 0.2492, 0.6711], ["O", 0.7674, 0.9661, 0.8383], ["O", 0.3731, 0.0611, 0.9054], ["O", 0.9602, 0.952, 0.5877], ["Ba", 0.0316, 0.9941, 0.7017], ["O", 0.7885, 0.2205, 0.9098], ["O", 0.1318, 0.8278, 0.7067], ["Ba", 0.5643, 0.4905, 0.76], ["O", 0.666, 0.1695, 0.8232], ["O", 0.7726, 0.459, 0.9147], ["O", 0.2119, 0.6676, 0.7674], ["Sc", 0.3599, 0.3503, 0.7007], ["O", 0.0177, 0.9963, 0.9612], ["Ba", 0.3535, 0.0962, 0.7412], ["O", 0.8341, 0.9693, 0.9125], ["Sc", 0.0768, 0.15, 0.601], ["O", 0.464, 0.5169, 0.8601], ["O", 0.0567, 0.3634, 0.7623], ["O", 0.898, 0.3779, 0.7024], ["Sc", 0.1254, 0.2175, 0.7591], ["Ba", 0.6126, 0.986, 0.9335], ["O", 0.2708, 0.1305, 0.5892], ["O", 0.6896, 0.9731, 0.7781], ["O", 0.2156, 0.3343, 0.9647], ["O", 0.0801, 0.7016, 0.8907], ["Ba", 0.6727, 0.9323, 0.616], ["Ba", 0.3626, 0.1587, 0.9457], ["O", 0.3444, 0.6558, 0.9635], ["Ba", 0.5724, 0.5033, 0.6255], ["O", 0.736, 0.1084, 0.6524], ["Ba", 0.6692, 0.7724, 0.8752], ["Ba", 0.4316, 0.8244, 0.7945], ["Sc", 0.2927, 0.1748, 0.6496], ["O", 0.9947, 0.4897, 0.9604], ["O", 0.7525, 0.6845, 0.9135], ["Sc", 0.4974, 0.1799, 0.8112], ["Sc", 0.097, 0.5031, 0.7922], ["O", 0.741, 0.5921, 0.5838], ["Ba", 0.2267, 0.5792, 0.6076], ["Ba", 0.7623, 0.3033, 0.6135], ["O", 0.9538, 0.3199, 0.8223], ["Ba", 0.0452, 0.7648, 0.7593], ["O", 0.094, 0.1295, 0.6384], ["Ba", 0.807, 0.2171, 0.7432], ["Ba", 0.9715, 0.7382, 0.611], ["O", 0.4256, 0.9776, 0.9654], ["Ba", 0.19, 0.5384, 0.7255], ["Sc", 0.8156, 0.3474, 0.9407], ["O", 0.2979, 0.1334, 0.6868], ["O", 0.4088, 0.5555, 0.704], ["Sc", 0.8429, 0.9401, 0.7613], ["O", 0.5162, 0.6982, 0.6436], ["O", 0.3617, 0.3818, 0.6608], ["O", 0.9859, 0.5113, 0.5885], ["O", 0.3236, 0.7483, 0.6795], ["O", 0.4759, 0.2183, 0.6304], ["O", 0.1653, 0.251, 0.877], ["Ba", 0.0076, 0.596, 0.6753], ["O", 0.0669, 0.0074, 0.7492], ["O", 0.4972, 0.6715, 0.5741], ["Sc", 0.3455, 0.4168, 0.8894], ["O", 0.2474, 0.5725, 0.8193], ["O", 0.83, 0.6718, 0.9625], ["O", 0.5174, 0.3457, 0.7202], ["O", 0.7962, 0.7431, 0.7689], ["Sc", 0.8363, 0.8435, 0.9412], ["Ba", 0.5865, 0.2657, 0.8803], ["O", 0.2135, 0.8342, 0.5887], ["O", 0.8848, 0.7665, 0.862], ["Sc", 0.8772, 0.6232, 0.8865], ["O", 0.5227, 0.5155, 0.966], ["O", 0.1515, 0.4912, 0.6531], ["O", 0.4021, 0.0302, 0.7852], ["O", 0.9455, 0.5542, 0.7987], ["O", 0.8784, 0.1604, 0.5895], ["O", 0.5218, 0.0268, 0.5895], ["O", 0.8313, 0.4752, 0.8563], ["Ba", 0.1782, 0.9884, 0.8718], ["O", 0.6882, 0.8469, 0.9628], ["Sc", 0.3544, 0.0261, 0.6087], ["Ba", 0.186, 0.7093, 0.9355], ["Ba", 0.6267, 0.2693, 0.6804], ["O", 0.8161, 0.1811, 0.9629], ["O", 0.4836, 0.0283, 0.7028], ["Sc", 0.6653, 0.5201, 0.9384], ["Sc", 0.3014, 0.9182, 0.6829], ["Ba", 0.7916, 0.6651, 0.8181], ["Ba", 0.895, 0.1542, 0.8706], ["O", 0.3134, 0.303, 0.7744], ["O", 0.4574, 0.4028, 0.9191], ["O", 0.6315, 0.3861, 0.8026]]}, "definitions": "The barrier for holes is the channel's valence edge less the insulator's, and that for electrons is the insulator's conduction edge less the channel's. By our own rule, the glass's valence edge passes over one filled level for every 20 anions, which in oxides usually puts it 0.2 to 0.7 eV under the highest, and with nitrogen can put it further. Its conduction edge passes over up to as many empty levels that are spread over fewer than ten atoms.", "run_times": ["r²SCAN and HSE06 on the channel's crystal (4 atoms): 11 s on 16 vCPUs (Intel Xeon).", "melt, quench and vibrations of the glass with PET-MAD, 6 runs (99 atoms): 2,919 to 3,101 s each on 4 vCPUs (AMD EPYC).", "r²SCAN relaxation of the glass in the DFT code, 6 runs (99 atoms): 276 to 1,023 s each on 16 vCPUs (AMD EPYC, Intel Xeon).", "levels of the glass in the DFT code, once with HSE06 and twice with dielectric-dependent PBE0, 6 runs (99 atoms): 337 to 772 s each on 16 vCPUs (AMD EPYC, Intel Xeon).", "melt and quench of the insulator on the channel with PET-MAD, 10 runs (276 atoms): 1,122 to 2,822 s each on 16 vCPUs (AMD EPYC).", "r²SCAN relaxation of the stack in the DFT code, 10 runs (366 atoms): 577 to 1,699 s each on 16 vCPUs (AMD EPYC, Intel Xeon)."]}